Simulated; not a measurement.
{"formula": "AlAsSe3", "space_group": "C2/m", "property": "infrared spectrum", "method": {"name": "r²SCAN+rVV10, from the harmonic vibrations at Γ and the Born charges, with the response to a field in r²SCAN", "program": "dft", "known_error": "In our tests of r²SCAN on 200 measured infrared and Raman lines of 41 crystals, half of the frequencies were within 1.6% and nine in ten within 7%, soft ones worst, but no intensity was compared with a measurement."}, "notes": ["By symmetry, the optical modes are 10Ag + 5Bg, seen in Raman spectra alone; and 4Au + 8Bu, seen in infrared spectra alone.", "Only a few kinds of bond are examined in naming a mode's motion, so it may also stretch others.", "The lines are at their harmonic, transverse frequencies. Stability away from Γ wasn't calculated. Intensities are areas, averaged over directions and for a mole of the formula as it's written. A relative one has the largest as 100, and is null where symmetry forbids the line. Brackets give the direction of the field that is absorbed. Only the main shares of the kinetic energy are given."], "caution": "The crystal's structure or ground state is in some doubt; see the notes after the results.", "structure": {"cell": {"a": 17.169, "b": 3.52, "c": 10.096, "beta": 119.74}, "sites": [["Al", "4i", 0.1634, 0, 0.4056], ["As", "4i", 0.4473, 0, 0.2508], ["Se", "4i", 0.1409, 0, 0.9237], ["Se", "4i", 0.3017, 0, 0.3954], ["Se", "4i", 0.4249, 0, 0.7931]], "relaxed_in": "r²SCAN+rVV10", "starting_structure": "a calculated one from the Alexandria database"}, "values": {"infrared_active_lines": 12, "strongest_line_cm-1": 273, "its_intensity_km_per_mol": 499, "total_intensity_km_per_mol": 1216, "highest_polar_longitudinal_frequency_cm-1": 407, "lines": [{"frequency_cm-1": 40, "symmetry": "Ag", "relative_intensity": null, "raman_active": true, "kinetic_energy": "Se 67%, As 29%"}, {"frequency_cm-1": 41, "symmetry": "Bu (⊥ b)", "relative_intensity": 0, "raman_active": false, "kinetic_energy": "Se 78%"}, {"frequency_cm-1": 42, "symmetry": "Bg", "relative_intensity": null, "raman_active": true, "kinetic_energy": "Se 57%, As 42%"}, {"frequency_cm-1": 44, "symmetry": "Ag", "relative_intensity": null, "raman_active": true, "kinetic_energy": "Se 63%, As 36%"}, {"frequency_cm-1": 52, "symmetry": "Au (∥ b)", "relative_intensity": 0, "raman_active": false, "kinetic_energy": "Se 69%, As 23%"}, {"frequency_cm-1": 72, "symmetry": "Ag", "relative_intensity": null, "raman_active": true, "kinetic_energy": "Se 86%"}, {"frequency_cm-1": 77, "symmetry": "Bg", "relative_intensity": null, "raman_active": true, "kinetic_energy": "Se 85%"}, {"frequency_cm-1": 92, "symmetry": "Bu (⊥ b)", "relative_intensity": 3, "raman_active": false, "kinetic_energy": "Se 78%"}, {"frequency_cm-1": 97, "symmetry": "Au (∥ b)", "relative_intensity": 0, "raman_active": false, "kinetic_energy": "Se 98%"}, {"frequency_cm-1": 104, "symmetry": "Bu (⊥ b)", "relative_intensity": 0, "raman_active": false, "kinetic_energy": "Se 72%, As 26%"}, {"frequency_cm-1": 105, "symmetry": "Bg", "relative_intensity": null, "raman_active": true, "kinetic_energy": "Se 98%"}, {"frequency_cm-1": 116, "symmetry": "Ag", "relative_intensity": null, "raman_active": true, "kinetic_energy": "Se 73%, As 22%"}, {"frequency_cm-1": 165, "symmetry": "Ag", "relative_intensity": null, "raman_active": true, "kinetic_energy": "Se 90%"}, {"frequency_cm-1": 190, "symmetry": "Bu (⊥ b)", "relative_intensity": 0, "raman_active": false, "kinetic_energy": "Se 100%"}, {"frequency_cm-1": 206, "symmetry": "Ag", "relative_intensity": null, "raman_active": true, "kinetic_energy": "Se 97%"}, {"frequency_cm-1": 224, "symmetry": "Au (∥ b)", "relative_intensity": 18, "raman_active": false, "kinetic_energy": "As 53%, Se 47%", "motion": "stretches As–Se"}, {"frequency_cm-1": 224, "symmetry": "Bg", "relative_intensity": null, "raman_active": true, "kinetic_energy": "As 52%, Se 48%", "motion": "stretches As–Se"}, {"frequency_cm-1": 228, "symmetry": "Bu (⊥ b)", "relative_intensity": 39, "raman_active": false, "kinetic_energy": "Se 51%, As 44%", "motion": "stretches As–Se"}, {"frequency_cm-1": 232, "symmetry": "Ag", "relative_intensity": null, "raman_active": true, "kinetic_energy": "Se 54%, As 42%", "motion": "stretches As–Se"}, {"frequency_cm-1": 273, "symmetry": "Au (∥ b)", "relative_intensity": 100, "raman_active": false, "kinetic_energy": "Al 84%, Se 16%", "motion": "stretches Al–Se"}, {"frequency_cm-1": 278, "symmetry": "Bg", "relative_intensity": null, "raman_active": true, "kinetic_energy": "Al 88%", "motion": "stretches Al–Se"}, {"frequency_cm-1": 281, "symmetry": "Ag", "relative_intensity": null, "raman_active": true, "kinetic_energy": "Al 81%, Se 16%", "motion": "stretches Al–Se"}, {"frequency_cm-1": 297, "symmetry": "Ag", "relative_intensity": null, "raman_active": true, "kinetic_energy": "As 52%, Se 45%", "motion": "stretches As–Se"}, {"frequency_cm-1": 298, "symmetry": "Bu (⊥ b)", "relative_intensity": 9, "raman_active": false, "kinetic_energy": "As 50%, Se 47%", "motion": "stretches As–Se"}, {"frequency_cm-1": 334, "symmetry": "Bu (⊥ b)", "relative_intensity": 57, "raman_active": false, "kinetic_energy": "Al 77%, Se 16%", "motion": "stretches Al–Se"}, {"frequency_cm-1": 389, "symmetry": "Ag", "relative_intensity": null, "raman_active": true, "kinetic_energy": "Al 89%", "motion": "stretches Al–Se"}, {"frequency_cm-1": 397, "symmetry": "Bu (⊥ b)", "relative_intensity": 17, "raman_active": false, "kinetic_energy": "Al 80%, Se 19%", "motion": "stretches Al–Se"}]}, "ground_state": {"method": "r²SCAN+rVV10", "program": "dft", "energy_above_hull_meV_per_atom": 82, "magnetic_order": "none"}, "notes_on_the_results": {"notes": ["The Born charges, as means over directions and each element's atoms, are 2.50 for Al, 1.50 for As and −1.33 for Se. A line's dipole needn't follow from the mean Born charges, since their principal values run from 0.86 to 3.47 for Al, from 0.42 to 2.32 for As and from −2.24 to −0.02 for Se.", "The remaining notes are on the crystal's structure and ground state.", "At its size, the gap in r²SCAN+rVV10 is typically 20 to 40% too narrow, by our tests, and can be under half the real one."]}, "run_times": {"this_property": ["r²SCAN+rVV10 finite-difference Γ-point phonons with their ground state (10 atoms, 81 k-points): 3.0 min on 16 vCPUs (Intel Xeon).", "r²SCAN DFPT permittivity and Born charges with their ground state (10 atoms, 81 k-points, 648-point k-mesh for the density and further k-points of its own for the field's response): 2.8 min on 16 vCPUs (AMD EPYC).", "Together these used 94 vCPU-minutes."]}}